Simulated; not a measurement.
{"formula": "Na6SeO6", "space_group": "R-3", "property": "Bader charges", "method": {"name": "r²SCAN, with Bader's analysis of the density", "program": "our DFT code", "known_error": "In our tests on over 100 crystals, our DFT code's and VASP's mean charges of an element differed by 0.01 e in the median, and by about 0.3 e at most, in perchlorates, where our DFT code's match a calculation with all the electrons."}, "notes": ["A Bader charge is not an oxidation state: in a salt it's usually smaller, and in an alloy it also counts how the atoms share the space.", "Our own script averages the atoms' charges, and gives any maximum of the density on a bond between two like atoms of a non-metal or metalloid to those atoms.", "The remaining notes are on the crystal's structure and ground state.", "The gap in r²SCAN is typically 20 to 30% too narrow, by our tests."], "values": {"mean_charges_e": {"Na": 0.85, "Se": 2.7, "O": -1.3}, "mean_basin_volumes_Å3": {"Na": 8.9, "Se": 7.0, "O": 16.5}}, "structure": {"cell": {"a": 8.834, "c": 7.121}, "sites": [["Na", "18f", 0.0512, 0.2627, 0.6697], ["Se", "3a", 0, 0, 0], ["O", "18f", 0.0431, 0.1883, 0.1514]], "relaxed_in": "r²SCAN", "starting_structure": "a calculated one, made by putting other elements into a structure from the Materials Project or the Crystallography Open Database and relaxing it with the learned potential PET-OMat"}, "ground_state": {"method": "r²SCAN", "program": "our DFT code", "energy_above_hull_meV_per_atom": 40, "magnetic_order": "none"}, "run_times": {"this_property": ["Our DFT code, r²SCAN single point with Bader charges (13 atoms, 275 k-points): 23 s on 4 vCPUs (Intel Xeon)."]}}